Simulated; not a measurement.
{"formula": "NpP2O6F2", "space_group": "C2/m", "property": "band gap", "method": {"name": "HSE06, without phonons or spin–orbit coupling", "program": "dft", "known_error": "We have no test on such magnets, and in our tests on four magnetic dioxides of actinides HSE06 missed the measured gap by 0.3 eV on average."}, "notes": ["Whether the gap is direct is judged in the zone of the magnetic cell, which is twice as large as the crystal's primitive cell and folds its bands.", "Spin–orbit coupling, which is left out, splits a partly filled f shell, and may change this gap markedly.", "The remaining notes are on the crystal's structure and ground state.", "A partly filled 5f shell has several states in r²SCAN, and a calculation can end in one that is up to 0.1 eV per atom above the lowest, with another gap and another ranking of the magnetic orders. An order of the 5f electrons can distort a crystal far more here than it really does: in our tests it strained a cubic one by 3.5%.", "The ground state's moments on neptunium are the spins alone, without the orbital moments that spin–orbit coupling brings. The real moments on neptunium, and their order, may be quite different, or they may vanish.", "r²SCAN puts the filled 5f levels of neptunium too high and the empty ones too low, so the real gap may be much wider than r²SCAN's, as it was by 1.5 to 2 eV in our tests of three dioxides.", "r²SCAN+rVV10 can choose the wrong magnetic order, or give one to a crystal that really has none."], "caution": "Some of these results are doubtful; see the notes after them.", "structure": {"cell": {"a": 9.867, "b": 5.745, "c": 5.333, "beta": 90.56}, "sites": [["Np", "2a", 0, 0, 0], ["P", "4i", 0.3259, 0, 0.3003], ["O", "4i", 0.173, 0, 0.2721], ["O", "8j", 0.1092, 0.2795, 0.7955], ["F", "4i", 0.3523, 0, 0.5881]], "relaxed_in": "r²SCAN+rVV10", "starting_structure": "a calculated one, made by putting other elements into a structure from the Materials Project or the Crystallography Open Database and relaxing it with the learned potential PET-OMat"}, "values": {"band_gap_eV": 3.66, "gap_type": "indirect", "least_direct_gap_eV": 3.75, "band_gap_with_spin_orbit_eV": null}, "ground_state": {"method": "r²SCAN+rVV10", "program": "dft", "energy_above_hull_meV_per_atom": 0, "band_gap_eV": 1.56, "band_gap_with_spin_orbit_eV": 1.45, "magnetic_order": "antiferromagnetic"}, "notes_on_the_results": {"notes": ["HSE06's state is the lower of two that were found with the d or f orbitals filled differently, by 13 meV per atom.", "HSE06 with spin–orbit coupling isn't set up here for magnets. The change that the coupling makes in r²SCAN+rVV10 would leave a gap of 3.55 eV, but what it does to this partly filled shell there needn't hold in HSE06.", "The remaining notes are on the crystal's structure and ground state.", "The crystal's relaxation began in space group P-3m1 with 11 atoms in the primitive cell, and didn't keep that symmetry."]}, "run_times": {"this_property": ["HSE06 single point with band energies, 2 runs (22 atoms, 30 k-points, bands at 6 k-points, spin-polarised): 6.1 to 6.5 min each on 16 vCPUs (AMD EPYC).", "PBEsol+U single point, 3 runs (22 atoms, 9 k-points, spin-polarised): 8 to 35 s each on 4 vCPUs (AMD EPYC), summing to 60 s.", "PBEsol+U search for the lowest filling of the orbitals (22 atoms, 9 k-points, spin-polarised, light settings): 85 s on 4 vCPUs (AMD EPYC).", "Together these used 3.5 vCPU-hours."]}}